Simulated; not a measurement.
{"material": "amorphous Zr₃₈La₂₉Hf₁₉Nb₁₄ oxide", "nominal_atomic_percent": {"Hf": 6.5, "La": 9.91, "Nb": 4.79, "O": 65.81, "Zr": 12.99}, "how_its_cells_were_made": "The learned potential PET-MAD-S 1.6 cooled 6 melts of about 100 atoms (starting temperature 3900 to 4400 K) at 86 to 98 K/ps, with its pressure corrected to DFT's, to 45% of their starting temperature, and then to 300 K in a few ps. VASP, in r²SCAN+rVV10 without spin, then relaxed each glass's atoms and volume at 0 K. Springs kept the hot anions from pairing. So fast a quench leaves more disorder than a real glass has, and the composition may really crystallise or unmix.", "cell": "Number 5 of 6. One cell's values scatter about the glass's.", "atoms_in_the_cell": {"Hf": 6, "La": 11, "Nb": 5, "O": 67, "Zr": 13}, "structure": {"method": "A learned potential's quench, last relaxed in r²SCAN+rVV10 by our DFT code.", "cubic_cell_side_angstrom": 11.1, "positions_angstrom": {"Hf": [[1.32, 5.83, 5.11], [9.52, 8.34, 7.06], [7.92, 4.07, 9.48], [7.49, 1.94, 3.97], [7.37, 9.37, 4.6], [0.11, 1.95, 4.76]], "La": [[4.18, 0.39, 5.01], [5.14, 6.53, 10.85], [0.96, 9.35, 4.94], [0.84, 7.13, 1.42], [10.2, 3.95, 2.07], [1.1, 2.95, 7.6], [4.46, 7.71, 3.56], [6.45, 9.59, 8.74], [5.14, 2.06, 8.33], [5.48, 2.33, 1.08], [10.14, 10.33, 1.88]], "Nb": [[8.92, 4.41, 6.23], [3.72, 5.96, 7.63], [2.86, 9.61, 8.04], [3.35, 9.35, 0.65], [6.72, 10.33, 1.13]], "O": [[9.6, 7.53, 8.93], [8.44, 2.02, 8.73], [5.04, 9.48, 1.72], [1.44, 9.37, 0.85], [7.86, 0.2, 5.08], [1.01, 7.36, 9.99], [1.13, 4.5, 9.43], [6.71, 4.84, 5.24], [5.54, 6.86, 8.29], [11.04, 7.18, 5.76], [9.46, 2.12, 3.49], [1.96, 1.87, 5.61], [0.42, 1.1, 1.2], [6.49, 0.75, 2.59], [2.3, 7.41, 4.38], [8.89, 10.15, 8.05], [7.84, 9.46, 2.62], [2.55, 10.29, 6.37], [1.11, 2.89, 3.13], [8.96, 4.91, 4.29], [9.77, 4.51, 8.16], [2.87, 2.24, 9.36], [6.18, 3.24, 10.0], [7.35, 4.71, 7.62], [10.86, 3.96, 5.77], [9.93, 8.44, 0.38], [2.47, 2.47, 0.83], [1.97, 5.47, 7.06], [7.13, 3.46, 2.57], [3.69, 5.33, 9.42], [10.1, 5.74, 0.1], [5.67, 2.3, 5.06], [4.08, 8.79, 10.13], [3.16, 0.18, 0.79], [0.4, 0.24, 3.72], [6.48, 6.68, 1.63], [0.19, 5.72, 3.45], [10.5, 1.23, 6.52], [6.58, 0.52, 7.52], [4.68, 6.28, 5.89], [3.77, 2.23, 3.03], [1.58, 4.86, 1.16], [5.4, 9.5, 4.78], [0.25, 9.11, 7.6], [5.88, 0.26, 10.89], [2.77, 4.53, 4.53], [9.35, 8.98, 5.12], [1.81, 10.28, 9.45], [7.49, 5.84, 10.33], [3.09, 7.8, 7.66], [8.78, 6.44, 6.32], [7.11, 8.79, 11.0], [10.67, 10.83, 10.47], [8.38, 0.26, 0.61], [8.88, 6.26, 2.29], [2.87, 10.48, 3.46], [9.02, 3.19, 11.08], [0.17, 2.0, 9.56], [4.9, 5.16, 3.31], [10.77, 8.34, 3.1], [4.2, 4.42, 0.85], [3.32, 7.53, 1.41], [7.18, 7.27, 4.36], [4.27, 4.01, 7.13], [4.35, 10.67, 8.18], [7.29, 8.5, 6.77], [8.25, 2.69, 5.91]], "Zr": [[11.03, 9.04, 9.67], [10.82, 5.87, 9.4], [2.88, 4.03, 2.54], [8.55, 0.78, 7.01], [8.38, 7.13, 0.53], [9.63, 6.98, 4.16], [2.62, 3.99, 10.62], [7.04, 5.43, 3.18], [1.52, 0.92, 10.58], [9.45, 1.4, 10.32], [6.66, 6.52, 6.6], [4.78, 4.13, 5.14], [2.07, 1.02, 2.48]]}}, "density": {"method": "The volume that VASP's r²SCAN+rVV10 gave after the learned potential's quench.", "known_error": "It was 4% from the measured density (root mean square) in 45 oxide glasses and dense films.", "g_per_cm3": 6.46}, "thermal_conductivity": {"method": "Calculated by the harmonic theory of Allen and Feldman, in r²SCAN+rVV10 without spin, by our plane-wave PAW DFT code. That relaxed the cell's atoms again at its volume, to 0.003 eV/Å, and found its force constants by perturbation theory, at 500 eV and Γ. They were interpolated to 4×4×4 wavevectors, with the long-ranged forces of the Born charges. A mode's diffusivity sums its couplings to the others by the heat flux, and we gave that sum's delta function a Gaussian's standard deviation of 1 meV, which is four spacings of the lower half of the modes. The modes have Bose–Einstein statistics, and the structure is frozen at every temperature. Anharmonicity, the long free paths of sound waves, any electrons' heat and a film's interfaces are left out.", "known_error": "It usually reads low, and it failed its check on films. For about 55 bulk oxide glasses at room temperature, it gave a median 0.8 of the measured value, and 0.65 to 1.1 for eight in ten. About a quarter of those were measured as diffusivities, which we multiplied by our own heat capacities. For 19 oxide and nitride films the median was 0.8 too, but that range was 0.5 to 1.6, and it predicted the changes between one laboratory's films no better than assuming none. In–Zn and In–Ga–Zn oxides read 0.45 to 0.75, and no oxide of Hf or Zr could be checked. Other temperatures are nearly unchecked, and the cold values can be much lower still, as Si₃N₄'s was at 100 K.", "cautions": ["Some of these results are doubtful; see the notes after them."], "at_300_k_w_per_m_k": 0.854, "along_x_y_and_z_at_300_k_w_per_m_k": [0.863, 0.834, 0.865], "by_temperature_w_per_m_k": {"100 K": 0.433, "150 K": 0.598, "200 K": 0.716, "250 K": 0.798, "300 K": 0.854, "400 K": 0.923, "500 K": 0.96, "600 K": 0.982}, "notes_on_the_results": {"cautions": ["In this cell, some interpolated modes away from Γ are imaginary, and are left out."]}}, "dielectric_response": {"method": "Perturbation theory in r²SCAN+rVV10 by our DFT code, on a shifted 2×2×2 mesh, with the ions' part from the harmonic modes at Γ. One soft mode can dominate that part in a cell.", "known_error": "These weren't themselves checked against measurements. In 356 oxide cells both constants were a median 2% above those of a method in VASP, whose static constant erred by about 25% against measured oxides. That one was 1.6 to 1.8 times too high for five of nine films with much La or Zr, and only 0.4 to 0.6 of the four highest measured constants, those of Nb₂O₅, SrTa₂O₆, LaLuO₃ and a bismuth borate.", "electronic_dielectric_constant": 4.66, "static_dielectric_constant": 27.7, "mean_born_charges_e": {"Hf": 5.25, "La": 4.34, "Nb": 6.18, "O": -2.62, "Zr": 5.05}}, "run_times": ["r²SCAN+rVV10 relaxation, perturbation theory with a field and Allen–Feldman sums in our DFT code (102 atoms): 704 s on 16 vCPUs (AMD EPYC)."]}